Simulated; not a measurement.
{"formula": "RhTeCl", "space_group": "C2/m", "property": "band gap under pressure", "method": {"name": "r²SCAN+rVV10, from cells of slightly less and more volume with the shape and atoms relaxed, at 0 K", "program": "dft", "known_error": "In our tests of r²SCAN on nine mostly stiff crystals without moments, the gap's dE/d ln V was on average 1.0 eV from the measured one and its dE/dP 7 meV per GPa, though a soft crystal's error per GPa can be many times that."}, "notes": ["Its molecules, chains or layers are only weakly bound to one another, so the modulus, and any slope per GPa, is rough.", "The slopes leave out spin–orbit coupling, which can change them."], "caution": "Some of these results are doubtful; see the notes after them.", "values": {"gap_slope_with_pressure_meV_per_GPa": -74.3, "gap_slope_with_log_volume_eV": 1.98, "least_direct_gap_slope_with_log_volume_eV": 0.46, "hydrostatic_bulk_modulus_GPa": 26.7}, "structure": {"cell": {"a": 13.031, "b": 3.665, "c": 6.661, "beta": 118.63}, "sites": [["Rh", "4i", 0.2485, 0, 0.2532], ["Te", "4i", 0.3664, 0, 0.0348], ["Cl", "4i", 0.1316, 0, 0.464]], "relaxed_in": "r²SCAN+rVV10", "starting_structure": "a calculated one from the Materials Project"}, "ground_state": {"method": "r²SCAN+rVV10", "program": "dft", "energy_above_hull_meV_per_atom": 0, "band_gap_eV": 0.9, "band_gap_with_spin_orbit_eV": 0.88, "magnetic_order": "none"}, "notes_on_the_results": {"notes": ["With 2% less and more volume (steps of 0.02 in ln V), and the shape and atoms relaxed, the pressure changes by +0.59 and −0.47 GPa, which is a bulk modulus of 26.7 GPa. Each 1% of volume changes a by 0.73%, b by 0.08% and c by 0.03%, and the angles too.", "The r²SCAN+rVV10 gap changes by −39 meV when squeezed and by +40 meV when stretched, so dE/d ln V is 1.98 eV and dE/dP is −74.3 meV per GPa.", "The least direct gap changes by −8 meV when squeezed and by +10 meV when stretched, so its dE/d ln V is 0.46 eV and its dE/dP is −17.1 meV per GPa.", "A slope of under 1 eV in the volume is within the method's error, so even its sign is unsure.", "The remaining notes are on the crystal's structure and ground state.", "In our tests on compounds of Rh, Ir, Pd, Pt or Au with oxygen or a halogen, so narrow a gap in r²SCAN+rVV10 was typically 45 to 65% narrower than HSE06's, which may itself be too wide."]}, "run_times": {"this_property": ["r²SCAN+rVV10 relaxation in a fixed cell, 9 runs (6 atoms, 288 k-points): from 7 s (1 step) to 17 s (4 steps) on 16 vCPUs (AMD EPYC), summing to 1.8 min.", "r²SCAN+rVV10 single point with band energies, 3 runs (6 atoms, 200 k-points, bands at 79 k-points): 12 to 23 s each on 4 vCPUs (AMD EPYC), summing to 48 s.", "Together these used 32 vCPU-minutes."]}}